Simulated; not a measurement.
{"step": "Al(C2H5)2(Cp)* → Al(C2H5)(Cp)* + C2H5*", "abbreviations": {"Cp": "cyclopentadienyl, C5H5"}, "face": "IrAl(110)", "about": "Part of a network of reactions for the thermal atomic layer deposition of IrAl on itself. The slab was cut from the crystal at rev-vdW-DF2's lattice (a = 3.006 Å), and is 6.5 Å thick, with its lowest 50% of atoms held and Al and Ir outermost. In rev-vdW-DF2 it had the lowest surface energy, by only 1 to 3%, of 8 endings of 5 low-index faces that aren't polar, each in its smallest cell, at chemical potentials midway between those of the film's equilibria with its two neighbouring solids. In rev-vdW-DF2's tests of this slab with Cl, CO and an adatom, a finer k-mesh than the energies' moved an energy of adsorption by up to 0.04 eV (2.2%), a wider cell (where the site was the same) by 0.02 eV (1.0%), and more held layers by 0.08 eV (4.1%), where the percentages are of those energies' mean size.", "method": "Plane-wave PAW DFT in our DFT code. rev-vdW-DF2 made the structures and vibrations, from starts that learned potentials proposed, and r²SCAN+rVV10, optB88-vdW and RPBE are single points on those structures. optB88-vdW is close kin to rev-vdW-DF2, so their agreement shows little, and RPBE has no dispersion, so it binds large fragments too weakly. A star marks what is adsorbed. Each fragment is alone in its cell on a clean face, where a film that grows is crowded and rough. Energies are electronic, with no zero-point energy unless they say so. The slab is Al56Ir56, with its lowest 56 atoms held, in a cell of 1.79 nm² by 25 Å, with a dipole correction. Its k-mesh is 2×2 shifted for structures and 2×2 shifted for energies, which are extrapolated from a Gaussian smearing of 0.2 eV. Each energy had a search for lower electronic states. rev-vdW-DF2's also tested for a magnet, and the other methods have spin only where it found one. Wavenumbers are with the slab held still, so by the reduced mass the stretch of a bond to one of its atoms is too low, by up to about half where that atom is much the lighter. Reactants and products are each at their lowest found, and apart, from runs that aren't among those timed here. Free molecules and solids were relaxed in rev-vdW-DF2 too, in cells and meshes of their own, and each method has one cutoff for them and the slab. Atoms count as bonded within 1.22 times the sum of their covalent radii plus 0.1 Å, and hollows of different stacking aren't told apart.", "search": "The learned potential PET-MAD began 18 scans and 40 guesses with the bonds half made, and refined the lowest, which it also tried at 24 other places. Another learned potential climbed from 32 copies of the lowest tops. DFT tried 3 of the lowest paths, and a lower one may exist. Moves between sites and conformers are taken to be faster than the step. One calculator jumped between all these structures, which is the likely cause of any warning on its trajectory's energy.", "known_errors": ["Against 15 barriers of small molecules on Ru, Rh, Ir and NiAl, derived from measurements (three are those of functionals that match molecular beams, one of them RPBE), the mean absolute error was 0.41 eV (46% of the mean size) in rev-vdW-DF2, 0.50 (55%) in r²SCAN+rVV10, 0.35 (39%) in optB88-vdW and 0.16 (18%) in RPBE. On average rev-vdW-DF2 put the 7 from the gas 0.56 eV (77%) too low, the 5 splittings on the surface 0.29 eV (31%) too low and the 3 recombinations 0.28 eV (22%) too high. In rev-vdW-DF2, 29 differences between them of over 0.2 eV (0.87 on average) were 58% off, and 86% had the right sign. So rev-vdW-DF2 missed our pass mark (0.2 eV and 25%, with differences under 50% off and 85% right in sign). RPBE met it. Trends between faces are barely tested. No measured case had a halogen, a precursor or a large ligand, or was on Mo or a silicide.", "In all 26 whole reactions that were checked against tabulated enthalpies (of metal halides, carbonyls and RuO₄), all four methods put the way from the gaseous precursor to the film too far uphill, by a mean 1.6 to 1.9 eV a molecule (47% to 57% of the mean size). Their spread doesn't show this error, and how it's shared among the steps is unknown.", "A random 162 steps were searched again on PET-MAD alone, about three times as hard and from another seed. In rev-vdW-DF2 its top was over 0.1 eV lower (about 14% of a typical barrier) in 24, and that much higher in 11. Only 10 of the lower ones were converged saddles that lead to the products, and those were at most 0.5 eV lower.", "As a test of the program alone, VASP made r²SCAN+rVV10 single points on the same structures for 1099 steps of smaller fragments without spin. Its barriers differed from our DFT code's by a mean 0.004 eV (0.6% of their mean size), and by at most 0.03."], "outcome": "The top is a saddle that was converged on DFT's forces, with a negative curvature along its mode. DFT relaxations from its two sides gave the structures before and after it. Those could stop at 0.05 eV/Å, so either may be a shelf and no true minimum.", "top_above_the_reactants_eV": {"rev-vdW-DF2": 0.49, "r²SCAN+rVV10": 0.45, "optB88-vdW": 0.55, "RPBE": 0.43, "range": "0.12 eV, 25% of their mean size (0.10 eV without RPBE)"}, "top_above_the_free_molecule_eV": {"rev-vdW-DF2": -2.81, "r²SCAN+rVV10": -3.44, "optB88-vdW": -2.45, "RPBE": -0.74, "range": "2.70 eV, 114% of their mean size (0.99 eV without RPBE)", "signs": "agree"}, "reaction_energy_eV": {"rev-vdW-DF2": -0.32, "r²SCAN+rVV10": -0.28, "optB88-vdW": -0.32, "RPBE": -0.49, "range": "0.21 eV, 60% of their mean size (0.04 eV without RPBE)", "signs": "agree"}, "rates": {"about": "By transition-state theory, at kT/h over the highest in free energy of the top and the two sides, with no tunnelling, diffusion or count of equivalent paths. Where two fragments meet, a constant is per site, and is to be multiplied by both coverages. The adsorbate's atoms vibrate harmonically on a rigid slab, with imaginary modes and those under 50 cm⁻¹ raised to that, which understates the entropy of what is loosely bound.", "°C": [200, 300, 400], "forward": {"rev-vdW-DF2_zero_point_change_to_the_top_eV": -0.08, "rev-vdW-DF2_prefactor_over_the_top_at_300_°C_per_s": "1.8e+13", "log10_rate_constant_per_s": {"rev-vdW-DF2": [8.9, 9.7, 10.3], "r²SCAN+rVV10": [9.3, 10.1, 10.6], "optB88-vdW": [8.2, 9.2, 9.8], "RPBE": [9.5, 10.2, 10.7], "range": [1.3, 1.0, 0.9], "range_without_RPBE": [1.1, 0.9, 0.8]}}, "backward": {"rev-vdW-DF2_zero_point_change_to_the_top_eV": -0.06, "rev-vdW-DF2_prefactor_over_the_top_at_300_°C_per_s": "1.7e+12", "log10_rate_constant_per_s": {"rev-vdW-DF2": [4.3, 5.7, 6.7], "r²SCAN+rVV10": [5.1, 6.4, 7.3], "optB88-vdW": [3.6, 5.2, 6.3], "RPBE": [3.1, 4.7, 5.9], "range": [2.0, 1.7, 1.4], "range_without_RPBE": [1.5, 1.2, 1.0]}}, "from_the_gas": {"about": "Of an ideal gas that is trapped at every collision, and then either leaves or takes this step, on 15 sites a nm².", "collisions_per_site_and_s_at_10_Pa": [6600.0, 6000.0, 5500.0], "log10_chance_per_collision": {"rev-vdW-DF2": [0.0, 0.0, 0.0], "r²SCAN+rVV10": [0.0, 0.0, 0.0], "optB88-vdW": [0.0, 0.0, 0.0], "RPBE": [-0.3, -1.3, -2.2], "range": [0.3, 1.3, 2.2], "range_without_RPBE": [0.0, 0.0, 0.0]}}}, "in_rev-vdW-DF2": {"apart": {"Al(C2H5)2(Cp)*": "Al to 1 Al and 2 Ir; C to 1 Ir (×5); C to 1 Al", "Al(C2H5)(Cp)*": "Al to 2 Al and 2 Ir; C to 1 Ir (×4); C to 1 Al", "C2H5*": "C to 1 Ir"}, "along_the_path": {"before": {"eV_against_the_top_on_the_structures_mesh": -0.51, "parting_Al1–C9_Å": 2.41, "bonded": "Al to 1 Al and 2 Ir; C to 1 Ir (×5); C to 1 Al"}, "top": {"eV_against_the_top_on_the_structures_mesh": 0.0, "parting_Al1–C9_Å": 3.54, "bonded": "Al to 1 Al and 2 Ir; C to 1 Al and 1 Ir; C to 1 Ir (×4); C to 1 Al"}, "after": {"eV_against_the_top_on_the_structures_mesh": -0.71, "parting_Al1–C9_Å": 4.57, "bonded": "Al to 2 Al and 2 Ir; C to 1 Ir (×5); C to 1 Al"}}, "at_the_top": {"bonds_to_the_slab_Å": {"Al1–Ir(s)": [2.46, 2.66], "Al1–Al(s)": [2.57], "C9–Al(s)": [2.38], "C9–Ir(s)": [2.44], "C16–Ir(s)": [2.23], "C18–Ir(s)": [2.21], "C20–Al(s)": [2.31], "C22–Ir(s)": [2.22], "C24–Ir(s)": [2.22]}, "own_bonds_Å": {"Al1–C2": 1.98, "C2–C5": 1.54, "C9–C12": 1.54, "C16–C18": 1.45, "Al1–C20": 2.19, "C18–C20": 1.52, "C20–C22": 1.52, "C16–C24": 1.5, "C22–C24": 1.45}, "bader_charge_e": -0.05, "bader_charges_e": {"Al1": 2.07, "C2": -0.65, "C5": 0.03, "C9": -0.43, "C12": -0.01, "C16": -0.16, "C18": -0.12, "C20": -0.69, "C22": -0.13, "C24": -0.15}, "work_function_eV": {"clean": 5.18, "with_it": 4.39}, "d_band_centre_of_the_bonded_atoms_when_clean_eV": -1.7, "largest_move_of_a_slab_atom_Å": 0.16, "wavenumbers_cm-1": "60i 52 60 91 108 121 153 158 167 199 204 225 227 248 256 261 281 324 386 391 400 542 585 608 624 738 750 854 856 864 888 900 914 923 930 931 948 956 962 970 995 1031 1035 1122 1151 1165 1169 1212 1215 1251 1299 1316 1323 1357 1365 1392 1423 1424 1445 1456 2575 2858 2905 2909 2918 2933 2948 2969 2970 2983 2985 3049 3051 3060 3069", "structure_Å": "Al1 0.00 0.00 1.84; C2 -0.55 0.65 3.62; H3 -1.07 -0.15 4.18; H4 -1.29 1.46 3.49; C5 0.66 1.17 4.43; H6 1.41 0.39 4.60; H7 1.16 2.00 3.90; H8 0.36 1.55 5.42; C9 -3.38 -1.04 1.77; H10 -3.86 -2.06 1.88; H11 -2.38 -1.23 2.19; C12 -4.12 -0.04 2.67; H13 -3.67 0.97 2.63; H14 -4.05 -0.40 3.71; H15 -5.18 0.07 2.42; C16 3.03 -3.32 1.92; H17 3.94 -3.69 2.40; C18 2.62 -1.94 1.97; H19 3.26 -1.19 2.45; C20 1.12 -1.85 2.19; H21 0.93 -1.61 3.26; C22 0.65 -3.28 1.96; H23 -0.28 -3.61 2.44; C24 1.79 -4.17 1.92; H25 1.79 -5.15 2.42; Al(s) 0.81 -1.51 -0.08; Ir(s) 0.81 1.12 -0.19; Ir(s) -1.69 -0.69 -0.10; Al(s) -4.13 0.29 -0.05; Ir(s) -4.02 -2.37 -0.18; Ir(s) 3.25 -2.41 -0.10; Ir(s) 0.87 -4.10 -0.09"}}, "notes": ["Whatever has over nine atoms other than H is in a wider cell than the rest. Each energy is taken against its own cell's clean slab.", "No barrier was sought between the gas and its adsorbed state."], "doubts": ["Some of these results are doubtful; see the notes after them."], "notes_on_the_results": {"doubts": ["Al(C2H5)2(Cp)* has a ring that lies on the slab, and holds its Al by only one carbon, so it's well on the way to splitting.", "Al(C2H5)(Cp)* has a ring that lies on the slab, and holds its Al by only one carbon, so it's well on the way to splitting."]}, "run_times": ["a search for a fragment's poses with the learned potential PET-MAD (137 atoms): 1,346 s on 16 vCPUs (AMD EPYC).", "a search for a step's saddles with the learned potential PET-MAD (137 atoms): 2,476 s on 16 vCPUs (Intel Xeon).", "rev-vdW-DF2 search for a saddle and its ends in our DFT code, with the learned potential PET-MAD choosing the steps, 2 runs (137 atoms): 1,063 to 2,815 s each on 16 vCPUs (Intel Xeon).", "rev-vdW-DF2 relaxation of a slab in our DFT code (112 atoms): 81 s on 16 vCPUs (AMD EPYC).", "rev-vdW-DF2 single point on a slab in our DFT code, with a search for lower electronic states, 3 runs (112 to 137 atoms): 57 to 543 s each on 16 vCPUs (AMD EPYC, Intel Xeon).", "r²SCAN+rVV10 single point on a slab in our DFT code, with a search for lower electronic states, 2 runs (112 to 137 atoms): 245 to 594 s each on 16 vCPUs (AMD EPYC, Intel Xeon).", "optB88-vdW single point on a slab in our DFT code, with a search for lower electronic states, 2 runs (112 to 137 atoms): 75 to 87 s each on 16 vCPUs (AMD EPYC, Intel Xeon).", "RPBE single point on a slab in our DFT code, with a search for lower electronic states, 2 runs (112 to 137 atoms): 50 to 81 s each on 16 vCPUs (AMD EPYC, Intel Xeon).", "searches for saddles and their ends with a learned potential, and not DFT (137 atoms): 28 s on one shared H100.", "rev-vdW-DF2 force constants of an adsorbate by finite differences in our DFT code, 5 runs (137 atoms): 855 to 2,794 s each on 16 vCPUs (AMD EPYC, Intel Xeon)."]}